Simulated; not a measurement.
{"formula": "MgSi23", "space_group": "Pm-3n", "property": "surface energy and work function", "of": {"face": "(1 0 0)", "terminations": ["2 Si, with 4 Si at 0.67 Å beneath it as cut", "MgSi6, with 2 Si at 1.19 Å beneath it as cut"]}, "method": {"name": "r²SCAN on a slab", "program": "dft", "known_error": "In our r²SCAN tests, work functions were 0.2 eV too low on average and up to 0.7 (37 faces of 16 crystals), and five elements' mean surface energies within 21% of measurement; compounds' are untested."}, "notes": ["The surface stress is rough: in our test on one face of a metal, it went from 0.8 to 1.9 N/m with the mesh and the thickness.", "The cut breaks 7.7 Mg–Si (3.23 to 3.36 Å) and 7.7 Si–Si (2.36 to 2.39 Å) bonds per nm², for the two new faces together.", "The slab's two sides differ, so its energy and stress are their means, and any pair of numbers is in the order of the terminations.", "The slab is bare and stoichiometric. A learned potential (PET-OMat) chose its cut and starting positions, from which r²SCAN relaxed it, with its middle held. A reconstruction may have been missed, and no other thickness was tried."], "caution": "The crystal's structure or ground state is in some doubt; see the notes after the results.", "values": {"mean_surface_energy_J_per_m2": 1.16, "work_function_eV": [5.0, 4.82], "mean_tensile_surface_stress_averaged_over_directions_N_per_m": -0.7, "outer_atoms_move_out_from_slab_middle_A": [{"Si": -0.69}, {"Mg": -0.42, "Si": {"least": -0.47, "greatest": 0.11}}]}, "structure": {"cell": {"a": 10.193}, "sites": [["Mg", "2a", 0, 0, 0], ["Si", "6c", 0.25, 0, 0.5], ["Si", "16i", 0.183, 0.183, 0.183], ["Si", "24k", 0, 0.3079, 0.117]], "relaxed_in": "r²SCAN", "starting_structure": "a calculated one from the Alexandria database", "slab": {"atoms": 48, "thickness_A": 10.2, "surface_cell": {"a": 10.19, "b": 10.19, "gamma": 90.0}}}, "ground_state": {"method": "r²SCAN", "program": "dft", "energy_above_hull_meV_per_atom": 128, "magnetic_order": "none"}, "notes_on_the_results": {"notes": ["Another cut of this face gives 1.16 J/m², as the mean of its two sides.", "The remaining notes are on the crystal's structure and ground state.", "The ground state's bands, in r²SCAN, touch or overlap only slightly, and that functional can close a real gap."]}, "run_times": {"this_property": ["The learned potential PET-OMat, first guess at the structure, which DFT may not use (48 atoms): 9 s on 4 vCPUs (Intel Xeon).", "The learned potential PET-OMat, screening and relaxations of candidate slabs, 4 runs: from 2.1 min (at most 112 atoms, 3 faces) to 9.9 min (at most 200 atoms, 4 faces) on 16 vCPUs, summing to 18 min.", "r²SCAN relaxation in a fixed cell (96 atoms, 9 k-points, cell with vacuum, 7 steps): 6 s on one H100 GPU.", "r²SCAN relaxation in a fixed cell, 4 runs (cell with vacuum): from 67 s (48 atoms, 16 k-points, 7 steps) to 2.6 min (96 atoms, 12 k-points, 8 steps) on 16 vCPUs, summing to 6.9 min.", "r²SCAN single point, 2 runs: 4 s (48 atoms, 192 k-points) and 4 s (96 atoms, 16 k-points, cell with vacuum) on one H100 GPU.", "r²SCAN single point, 4 runs (cell with vacuum): from 55 s (48 atoms, 36 k-points) to 2.2 min (96 atoms, 24 k-points) on 16 vCPUs (Intel Xeon), summing to 6.9 min.", "r²SCAN single point, 2 runs (48 atoms): 91 s (252 k-points) and 3.9 min (216 k-points) on 4 vCPUs (Intel Xeon).", "Together these used 8.8 vCPU-hours and 14 s of an H100.", "These runs were for 5 cuts of its faces together."]}}